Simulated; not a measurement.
{"film": "amorphous Ga–Zn oxide (Ga:Zn = 5:1)", "defect": "an oxygen vacancy", "method": "Plane-wave PAW DFT in VASP 6.6.1, with the potentials In_d, Ga_d_GW, Zn, O and H, at 450 eV, in a periodic amorphous cell of about 72 metal atoms, made self-consistent at the one k-point (¼, ¼, ¼). Each run begins with a rough one in PBEsol, which in a charged cell gives a BRMIX warning, as it starts from neutral atoms. Every run is a single point at a structure that r²SCAN relaxed in our DFT code, in a cell that a learned potential had quenched. A defect's structure is a minimum from a search about one site. It needn't be the lowest there, nor its charge the stable one. The cell has one defect for about 100 O, and a uniform background cancels any charge. Its O are matched to the perfect film's by the least movement, which also names any vacant site, and a distance from the defect is from the nearest of that site and its H. The O K edge is the absorption of X-rays by one O's 1s electron, in the dipole approximation, as the mean of three polarisations. The cell is made self-consistent, without spin, with a whole 1s electron or half of one taken from that O and from the cell, in the meta-GGA r²SCAN or LAK. With that density held, the empty levels are found at four special k-points. A line's energy is its level, plus the cost in total energy of the whole hole in the same functional, plus one constant for each method, which puts crystalline ZnO's highest peak at 537.6 eV, the median of seven published spectra, which span 1.1 eV. Lines are Gaussians, 1 eV wide at half height, and there are no vibrations or excitations of a second electron. Everything is for 528 to 548 eV. The edge is where the cross-section first reaches 0.25 Mb, the mean energy is weighted by it, and a peak is a maximum that stands out by 3% of the highest. An initial-state shift is the depth of r²SCAN's 1s level with no hole, less the mean in the perfect cell. For that, the levels of the half of the atoms that lie furthest from the defect are aligned with the perfect cell's. The O is the hydroxyl's, or at a vacancy the one within 4 Å whose level the vacancy changes most, up or down. It's compared with the O at the same site of the perfect film. A film's spectrum would be the mean over all its O. In, Ga and Zn count as bonded to O within 2.65, 2.35 and 2.5 Å, and to H within 2.45, 2.2 and 2.25, and H to O within 1.3.", "film's_making": "The film is modelled by 8 cubic, periodic and stoichiometric cells of 174 atoms, with no surface and no hydrogen of their own. A learned potential cooled each from a melt, at 10 K/ps from 1,900 to 700 K, at no pressure. r²SCAN relaxed the cells to zero pressure, though a cube keeps a shear stress of about 1 GPa, and aged them: it put a vacancy (neutral, and +2) or a proton at each O, or a hydride beside each metal atom, relaxed, undid that and relaxed again, and kept any form that was over 0.04 eV lower with no O–O or metal–metal bond. A wider search can still find lower ones. A sputtered or ALD film isn't made so, and its structure may differ.", "known_errors": "At three sites in r²SCAN with a whole hole, a 3×3×3 mesh in place of the four k-points changed the cross-section by 1% on average, and moved the edge and peaks by at most 0.1 eV, though a faint peak can come or go. No larger cell was tried, and no second code has repeated a spectrum.", "lab_check": "Six measured peaks of crystalline β-Ga₂O₃, In₂O₃ and Mg(OH)₂ were compared with our nearest ones. On the scale that we had fixed beforehand, from the highest peaks of ZnO and MgO, r²SCAN's with a whole hole were 1.0 eV off on average, or 30% of the peaks' spacing, which misses our bar of 15%. That matched different peaks of MgO, so after seeing the spectra we set the scale here on ZnO alone. On it the miss is 0.5 eV (15%) with a whole hole in either functional, which is no fresh test. Half a hole does as well on the oxides, but gives no separate first peak in the hydroxide. The heights weren't checked, and we found no measured spectrum of a film like these or of a defect.", "series": "O K edges: oxygen vacancies in amorphous Ga–Zn oxide (Ga:Zn = 5:1)", "cell": {"name": "cell 8, site 133", "atoms_with_no_defect": "Ga60 Zn12 O102", "side_Å": 12.8, "film's_density_g/cm³": 5.2}, "charge": "0", "metals_about_the_vacant_site_in_the_perfect_film": "Ga3", "atoms_within_4_Å_of_the_defect_or_described_below,_by_their_numbers_in_this_cell,_xyz_in_Å": "the vacant site: 0.00 0.00 0.00; Ga 51: 1.57 -0.49 0.12; Ga 37: 0.10 1.56 -0.61; Ga 25: -1.63 -1.16 1.03; O 139: -1.00 0.29 2.00; O 106: -1.31 -2.31 -0.33; O 141: -1.74 1.64 -1.23; O 78: 1.47 -2.41 0.05; O 153: -0.17 2.88 0.73; O 93: 2.39 -0.44 1.84; Ga 23: -0.74 2.11 2.28; O 167: 3.17 -0.11 -0.82; Ga 20: 0.15 -3.07 -1.14; O 116: -3.24 -0.79 0.19; O 75: 1.08 2.60 -1.91; O 170: 2.54 2.15 0.98; Zn 70: -3.19 0.45 -1.45; O 171: -1.36 -2.16 2.60; Ga 43: 2.33 1.23 2.57; O 122: 0.41 -2.39 -2.90; O 154: 1.96 0.28 -3.37; Ga 2: -0.98 -0.72 3.78; O 94: 0.81 2.10 3.29", "about_this_form": ["The film doesn't go back once this defect is undone, so its changes include a lasting rearrangement."], "O": "atom 106", "is": "the most changed O within 4 Å", "neighbours_(and_how_many_O_each_metal_has)": "Ga at 1.81 Å (4 O), Ga at 1.83 Å (4 O), Zn at 2.08 Å (5 O)", "from_the_defect_Å": 2.68, "in_the_perfect_film": "Ga at 1.87 Å (4 O), Ga at 1.89 Å (4 O), Ga at 2.03 Å (5 O), Zn at 2.49 Å (5 O)", "moved_from_there_Å": 0.55, "initial-state_shift_in_r²SCAN_eV": -0.2, "of_which_the_change_from_the_perfect_film_eV": -0.28, "absorption_in_the_perfect_film": {"cross-section_in_Mb_at_every_0.5_eV_from_528_eV": {"r²SCAN, whole hole": "0.00 0.00 0.00 0.00 0.00 0.00 0.00 0.01 0.04 0.15 0.39 0.72 1.05 1.19 1.06 0.87 0.75 0.75 0.77 0.77 0.77 0.83 0.84 0.82 0.78 0.68 0.60 0.57 0.51 0.45 0.42 0.38 0.34 0.33 0.33 0.33 0.31 0.34 0.37 0.35 0.33", "r²SCAN, half a hole": "0.00 0.00 0.00 0.00 0.00 0.00 0.01 0.03 0.08 0.19 0.33 0.53 0.80 0.99 1.01 0.93 0.89 0.91 0.91 0.89 0.90 0.90 0.94 1.01 1.00 0.91 0.88 0.80 0.69 0.64 0.56 0.48 0.44 0.43 0.41 0.38 0.39 0.43 0.40 0.38 0.39", "LAK, whole hole": "0.00 0.00 0.00 0.00 0.00 0.00 0.00 0.01 0.05 0.18 0.41 0.72 1.02 1.13 1.02 0.87 0.76 0.74 0.73 0.71 0.74 0.80 0.79 0.77 0.74 0.65 0.57 0.54 0.49 0.45 0.43 0.39 0.34 0.32 0.32 0.32 0.31 0.35 0.37 0.34 0.33"}, "peaks_in_eV_(and_Mb)": {"r²SCAN, whole hole": "534.5 (1.19), 538.7 (0.84)", "r²SCAN, half a hole": "534.8 (1.02), 539.7 (1.02), 546.5 (0.43)", "LAK, whole hole": "534.4 (1.13), 538.6 (0.80), 546.9 (0.37)"}, "edge_eV": {"r²SCAN, whole hole": 532.74, "r²SCAN, half a hole": 532.73, "LAK, whole hole": 532.68}, "mean_energy_eV": {"r²SCAN, whole hole": 538.88, "r²SCAN, half a hole": 539.32, "LAK, whole hole": 538.87}}, "absorption_with_the_defect": {"cross-section_in_Mb_at_every_0.5_eV_from_528_eV": {"r²SCAN, whole hole": "0.00 0.00 0.00 0.00 0.00 0.00 0.01 0.07 0.24 0.49 0.67 0.70 0.79 0.89 0.88 0.82 0.78 0.73 0.68 0.67 0.70 0.67 0.55 0.55 0.60 0.56 0.51 0.51 0.50 0.51 0.51 0.49 0.48 0.46 0.44 0.46 0.47 0.47 0.49 0.48 0.44", "r²SCAN, half a hole": "0.00 0.00 0.00 0.00 0.00 0.00 0.02 0.08 0.23 0.48 0.62 0.67 0.76 0.79 0.83 0.89 0.89 0.82 0.79 0.85 0.86 0.74 0.67 0.72 0.70 0.63 0.62 0.64 0.64 0.61 0.60 0.60 0.56 0.51 0.52 0.54 0.56 0.58 0.58 0.54 0.50", "LAK, whole hole": "0.00 0.00 0.00 0.00 0.00 0.00 0.02 0.09 0.27 0.50 0.67 0.71 0.82 0.87 0.86 0.82 0.75 0.70 0.64 0.64 0.68 0.61 0.50 0.52 0.58 0.53 0.48 0.48 0.48 0.49 0.49 0.47 0.47 0.45 0.43 0.45 0.46 0.46 0.48 0.46 0.43"}, "peaks_in_eV_(and_Mb)": {"r²SCAN, whole hole": "534.6 (0.89), 538.1 (0.71), 540.0 (0.60), 547.1 (0.49)", "r²SCAN, half a hole": "535.7 (0.90), 537.8 (0.88), 539.7 (0.73), 541.6 (0.64), 546.7 (0.58)", "LAK, whole hole": "534.5 (0.87), 538.0 (0.68), 540.0 (0.58), 547.1 (0.48)"}, "edge_eV": {"r²SCAN, whole hole": 532.01, "r²SCAN, half a hole": 532.04, "LAK, whole hole": 531.95}, "mean_energy_eV": {"r²SCAN, whole hole": 539.2, "r²SCAN, half a hole": 539.5, "LAK, whole hole": 539.14}}, "change_from_the_perfect_film_eV": {"edge": {"r²SCAN, whole hole": -0.73, "r²SCAN, half a hole": -0.69, "LAK, whole hole": -0.73}, "mean energy": {"r²SCAN, whole hole": 0.33, "r²SCAN, half a hole": 0.18, "LAK, whole hole": 0.26}}, "run_times": ["r²SCAN ground state, with core levels and field gradients, in VASP, 2 runs (173 to 174 atoms): 670 to 838 s each on 16 vCPUs (Intel Xeon).", "r²SCAN single point with a core hole, and its absorption at that density, in VASP, 2 runs (173 to 174 atoms): 1,538 to 1,899 s each on 16 vCPUs (Intel Xeon).", "r²SCAN single point with half a core hole, and its absorption at that density, in VASP, 2 runs (173 to 174 atoms): 2,350 to 2,517 s each on 16 vCPUs (AMD EPYC).", "LAK single point with a core hole, and its absorption at that density, in VASP, 2 runs (173 to 174 atoms): 1,531 to 2,067 s each on 16 vCPUs (AMD EPYC).", "LAK ground state, with core levels and field gradients, in VASP, 2 runs (173 to 174 atoms): 701 to 752 s each on 16 vCPUs (AMD EPYC)."]}